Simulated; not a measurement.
{"formula": "ZrTi2Nb", "space_group": "Pmma", "property": "magnetic ground state among collinear orders", "method": {"name": "r²SCAN", "program": "dft", "known_error": "On metals with no moment on V to Ni or in an f shell in our tests, it told rightly whether a magnet has a net moment or is an antiferromagnet in 4 of 7, gave moments to 7 of 18 that have no magnetic order, and made weak magnets' moments several times too large. Its competing phases and elements may have used any of our builds. Put on one zero, their energies agreed within 0.13 meV per atom in nine of ten, but about one magnetic run in fifty ended in another state."}, "values": {"magnetic_order": "none", "kind_of_order_is_decided_in_this_method": true, "net_moment_μB_per_formula_unit": 0.0}, "structure": {"cell": {"a": 6.709, "b": 3.406, "c": 6.657}, "sites": [["Zr", "2e", 0.25, 0, 0.0029], ["Ti", "4j", 0.0293, 0.5, 0.7143], ["Nb", "2e", 0.25, 0, 0.4533]], "relaxed_in": "r²SCAN", "starting_structure": "a calculated one from the Alexandria database"}, "ground_state": {"method": "r²SCAN", "program": "dft", "energy_above_hull_meV_per_atom": 52}, "notes_on_the_results": {"notes": ["No lower state came from starting with parallel or opposed spins."]}}